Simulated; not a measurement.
{"formula": "Ca2MgO3", "space_group": "P-3m1", "property": "vacancy", "of": {"defect": "Mg vacancy", "ends_as": "Ca on Mg's site beside a vacancy of Ca", "charge": 0}, "method": {"name": "r²SCAN supercell, relaxed in a fixed cell", "program": "dft", "known_error": "In 25 pure metals the vacancy's energy was 0.3 eV from the measured one on average and up to 1.1 eV off, and five vacancies other than O's in compounds with a gap were 0.2 to 1.1 eV too low; no alloy or metallic compound was checked, and of magnetic compounds only two oxides, whose O vacancies were 0.3 and 0.9 eV too high."}, "notes": ["It is in a supercell of 72 atoms that repeats every 10.3 Å.", "In the compound the chemical potential of Mg is at most its element's, and wherever it is lower, the vacancy costs less by as much.", "Only the neutral defect was calculated, though in a crystal with a gap a charged one may cost less.", "The remaining notes are on the crystal's structure and ground state.", "The gap in r²SCAN is typically 20 to 30% too narrow, by our tests."], "caution": "Some of these results are doubtful; see the notes after them.", "values": {"formation_energy_with_its_atom_put_in_its_element_eV": 7.98, "the_same_with_no_atom_moved_eV": 9.73, "element_as": "hcp Mg (space group P6_3/mmc)", "change_of_net_moment_muB": null}, "structure": {"cell": {"a": 3.257, "c": 7.999}, "sites": [["Ca", "2d", "1/3", "2/3", 0.323], ["Mg", "1a", 0, 0, 0], ["O", "1b", 0, 0, 0.5], ["O", "2d", "1/3", "2/3", 0.8536]], "relaxed_in": "r²SCAN", "starting_structure": "a calculated one from the Open Quantum Materials Database"}, "ground_state": {"method": "r²SCAN", "program": "dft", "energy_above_hull_meV_per_atom": 80, "magnetic_order": "none"}, "notes_on_the_results": {"notes": ["Relaxing moves the nearest atoms: 6 O by 0.11 Å outwards on average. One Ca atom moves into the empty site and leaves its own, so the defect is an antisite beside a vacancy of Ca. The distances that shorten by 0.4 Å or more, to under 3.6 Å, are 2 Ca–Ca from 5.50 to 3.26 Å, 1 Ca–Ca from 6.39 to 3.28 Å, 1 Ca–O from 3.76 to 2.30 Å, 1 Ca–O from 4.02 to 2.33 Å, 2 Ca–O from 4.97 to 2.39 Å, 2 Ca–Mg from 4.56 to 3.33 Å and 2 more, which may include new bonds.", "It has no moment. A state with 1.8 μB lies 0.09 eV lower in this cell. It was set aside, since it lies higher once each has its estimated correction for band filling. That estimate is rough for such a vacancy, so its moment is unsure. The crystal's gap in r²SCAN is 4.60 eV, and the vacancy leaves 2.0 holes in the valence band or near it. Electrons or holes crowd the band of so small a cell, and an estimate of that, 0.33 eV, has been taken off the energy. Even so, the vacancy's energy can lie 0.5 eV from a lone one's.", "Many real oxides, nitrides and halides trap a hole on one or two anions beside a cation's vacancy, and a functional without exact exchange tends to spread it. So such a vacancy's empty levels may lie much deeper in the gap, and nothing here shows that it is a shallow acceptor.", "A learned potential (PET-OMat) gave DFT its first guess, and found no other low minimum by pushing the atoms around this vacancy. Two further starting structures for DFT had a new bond between two of the vacancy's anions. Those gave no clearly lower form. The potential also relaxed nearby atoms of other elements into the empty site. Only its lowest result was a further starting structure for DFT, with one Ca moved in from 3.2 Å away. That led to the lowest form. No run began with a new bond between the anions around the site that the Ca left, which might lower the form with the moved Ca. A form with the site still empty could persist behind a barrier, which wasn't calculated. Such a search can miss a still lower form. Also relaxed: the same site from its first guess, 0.61 eV higher (its largest move is O's 0.21 Å); the same site from a starting structure with bonded anions, 1.73 eV higher (its largest move is O's 1.33 Å and its shortest new contact is O–O at 1.52 Å); the same site from a starting structure with bonded anions, 1.94 eV higher (its largest move is O's 1.92 Å, its shortest new contact is O–O at 1.50 Å and its highest filled level lies about 0.5 eV above the valence band). Part of that comparison is only on the relaxation's coarser k-points."]}, "run_times": {"this_property": ["The learned potential PET-OMat, relaxations of a supercell with a vacancy (71 atoms, 1 defect position): 43 s on 16 vCPUs (AMD EPYC).", "r²SCAN relaxation in a fixed cell, 4 runs (71 atoms, 9 k-points): from 13 s (4 steps) to 59 s (11 steps) on 16 vCPUs (AMD EPYC), summing to 2.4 min.", "r²SCAN single point, 7 runs (71 atoms): from 15 s (3×3×3 k-mesh) to 47 s (9 k-points, spin-polarised) on 16 vCPUs (AMD EPYC), summing to 3.5 min.", "r²SCAN single point, 3 runs: from 5 s (6 atoms, 108 k-points) to 25 s (71 atoms, 9 k-points) on 4 vCPUs (AMD EPYC), summing to 37 s.", "r²SCAN relaxation in a fixed cell, 2 runs (9 k-points, 4 steps): 3.3 min (72 atoms) and 5.1 min (71 atoms) on 4 vCPUs (Intel Xeon).", "r²SCAN relaxation in a fixed cell (71 atoms, 9 k-points, spin-polarised, 5 steps): 88 s on 16 vCPUs (Intel Xeon).", "r²SCAN single point, 5 runs (71 atoms): from 54 s to 8.2 min (both of those: 9 k-points, spin-polarised) on 4 vCPUs (Intel Xeon), summing to 21 min.", "Together these used 4.2 vCPU-hours.", "Its runs, timed or not, include those on the perfect crystal, but not any shared ones behind its element's energy.", "Besides those, the learned potential PET-OMat, relaxations with an atom of another element moved into the empty site: 8 min on 16 vCPUs (Intel Xeon), for 64 vacancies at once."]}}